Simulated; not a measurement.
{"formula": "Na2Mg2P3O9N", "space_group": "P2_13", "property": "relaxed structure and formation energy", "method": {"name": "r²SCAN", "program": "dft", "known_error": "On oxides and halides in our tests, it missed measured formation enthalpies by 0.07 eV per atom and volumes by 1% on average. Its competing phases and elements may have used any of our builds. Put on one zero, their energies agreed within 0.13 meV per atom in nine of ten, but about one magnetic run in fifty ended in another state."}, "notes": ["A learned potential took the relaxation's first steps, and DFT finished it. No distortion of lower symmetry was looked for, except any that an order of spins or orbitals brings, so the crystal may be unstable against one.", "The hull is built from a list of measured and predicted phases of these elements, in the same method. Most of those were relaxed by a learned potential and then loosely by DFT, which in a few left the potential's cell as it was.", "A label such as Na1 counts that element's sites, in the structure's order.", "Our list of phases has no other structure of this formula, so none was compared.", "The gap in r²SCAN is typically 20 to 30% too narrow, by our tests."], "structure": {"cell": {"a": 9.238}, "sites": [["Na", "4a", 0.0377, 0.0377, 0.0377], ["Na", "4a", 0.7942, 0.7942, 0.7942], ["Mg", "4a", 0.3983, 0.3983, 0.3983], ["Mg", "4a", 0.5768, 0.5768, 0.5768], ["P", "12b", 0.0908, 0.261, 0.3415], ["O", "12b", 0.0041, 0.1333, 0.3993], ["O", "12b", 0.0132, 0.8711, 0.222], ["O", "12b", 0.0481, 0.806, 0.8263], ["N", "4a", 0.1994, 0.1994, 0.1994]], "relaxed_in": "r²SCAN", "before_relaxation": {"source": "a measured one from the Crystallography Open Database", "space_group": "P2_13", "cell": {"a": 9.244}, "sites": [["Na", "4a", 0.0386, 0.0386, 0.0386], ["Na", "4a", 0.7921, 0.7921, 0.7921], ["Mg", "4a", 0.3982, 0.3982, 0.3982], ["Mg", "4a", 0.5781, 0.5781, 0.5781], ["P", "12b", 0.0907, 0.2612, 0.3414], ["O", "12b", 0.0014, 0.1322, 0.3991], ["O", "12b", 0.0135, 0.8688, 0.2253], ["O", "12b", 0.0479, 0.8075, 0.8291], ["N", "4a", 0.1992, 0.1992, 0.1992]]}}, "values": {"formation_energy_eV_per_atom": -2.507, "energy_above_hull_meV_per_atom": 0, "cohesive_energy_eV_per_atom": 5.22, "band_gap_eV": 6.01, "gap_is_direct": true, "least_direct_gap_eV": 6.01, "density_g_per_cm3": 2.91, "volume_Å3_per_atom": 11.6, "magnetic_order": "none", "dimensions_of_bonding": 3, "is_polar": false, "nearest_neighbours_Å": {"P–O": 1.52, "P–N": 1.75, "Mg–O": 2.01, "Na–O": 2.31}, "neighbours": {"Na1": "6 O (3 at 2.31 and 3 at 2.90 Å) and 1 N at 2.59 Å [3 more O at 3.47 Å]", "Na2": "9 O (3 at 2.37, 3 at 3.00 and 3 at 3.02 Å)", "Mg1": "6 O (3 at 2.06 and 3 at 2.13 Å) [MgO₆ octahedron, angles 77 to 99°]", "Mg2": "6 O (3 at 2.01 and 3 at 2.07 Å) [MgO₆ octahedron, angles 80 to 97°]", "P": "3 O at 1.52 Å and 1 N at 1.75 Å", "O1": "1 P at 1.52 Å, 2 Mg at 2.07 and 2.13 Å and 1 Na at 3.00 Å", "O2 and O3": "1 P at 1.52 Å, 1 Mg at 2.01 to 2.06 Å and 2 Na (1 at 2.31 to 2.37 and 1 at 2.90 to 3.02 Å)", "N": "3 P at 1.75 Å and 1 Na at 2.59 Å"}, "shortest_distances_of_other_pairs_Å": {"Mg–Mg": 2.85, "Na–P": 3.03, "Na–Mg": 3.48, "Na–Na": 3.9}, "lowest_mixture_of_other_formulas": [{"formula": "Na4Mg3(PO4)2(P2O7)", "space_group": "Pna2_1", "share_of_atoms": 0.71, "formation_energy_eV_per_atom": -2.658, "structure_is_from": "the Materials Project"}, {"formula": "Mg2P2O7", "space_group": "P2_1/c", "share_of_atoms": 0.162, "formation_energy_eV_per_atom": -2.772, "structure_is_from": "the Materials Project"}, {"formula": "NaP4N7", "space_group": "C2/c", "share_of_atoms": 0.101, "formation_energy_eV_per_atom": -0.61, "structure_is_from": "the Materials Project"}, {"formula": "Mg3(PO4)2", "space_group": "P2_1/c", "share_of_atoms": 0.027, "formation_energy_eV_per_atom": -2.855, "structure_is_from": "the Materials Project"}], "energy_above_that_mixture_meV_per_atom": -32}, "measured": ["Measured at 300 K: a = 9.244 Å (Liu et al., Journal of the American Chemical Society, 2017; COD 4126244). The relaxed volume is 0.2% smaller. In the measured cell, the relaxed fractional coordinates put every atom within 0.04 Å of its measured place.", "Measured: volume 11.62 Å³/atom (300 K, diffraction)."], "notes_on_the_results": {"notes": ["Through its 6 O and 1 N, Na1 shares a face with 1 Na, edges with 3 P, and corners with 3 Na, 6 Mg and 3 P. Through its 9 O, Na2 shares faces with 1 Na and 1 Mg, edges with 3 Mg and 3 P, and corners with 3 Na, 3 Mg and 3 P. Through its 6 O, Mg1 shares a face with 1 Mg, edges with 3 Na, and corners with 3 Na and 6 P. Through its 6 O, Mg2 shares faces with 1 Na and 1 Mg, and corners with 6 Na and 6 P. Through its 3 O and 1 N, P shares edges with 2 Na, and corners with 2 Na, 4 Mg and 2 P (P–N–P 112°).", "The formation energy is relative to bcc Na, hcp Mg, black P (measured enthalpies usually start from red P or else from white P, which lies higher), O₂ molecules and N₂ molecules.", "The relaxed crystal is itself among the listed phases, one from the Materials Project, and the Materials Project or the COD lists a sample in its space group.", "No moments survive from a start with parallel spins.", "The band gap is direct, at Γ."]}, "run_times": {"relaxation_and_ground_state": ["The learned potential PET-MAD, first guess at the structure, which DFT may not use (68 atoms): 16 s on 4 vCPUs (Intel Xeon).", "r²SCAN single point, 2 runs (68 atoms): 15 s (54 k-points) and 22 s (3×3×3 k-mesh, spin-polarised) on 16 vCPUs (AMD EPYC).", "r²SCAN relaxation (68 atoms, 3×3×3 k-mesh, 5 steps): 18 s on 16 vCPUs (AMD EPYC).", "r²SCAN single point with band energies, 2 runs (68 atoms, 3×3×3 k-mesh): 21 s (bands at 15 k-points) and 37 s (bands at 31 k-points) on 16 vCPUs (AMD EPYC).", "Together these used 31 vCPU-minutes."]}}